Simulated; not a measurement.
{"formula": "FeS2", "space_group": "Pa-3", "property": "a first look at the mean thermal expansion and, from orthorhombic up, each axis's", "method": {"name": "quasi-harmonic phonons in a learned potential, starting from the crystal as relaxed in r²SCAN", "program": "the learned potential PET-OMAD", "settings": {"potential": "PET-OMAD"}, "run_in": "PET-OMAD", "by_quantity": ["bulk modulus: PET-OMAD, Reuss's bound at 300 K, on a structure that the potential relaxed and DFT didn't", "Grüneisen parameter, linear thermal expansion: PET-OMAD, quasi-harmonic to first order, on a structure that the potential relaxed and DFT didn't, at 300 K", "heat capacity: PET-OMAD, quasi-harmonic to first order, at constant pressure, on a structure that the potential relaxed and DFT didn't, at 300 K", "mean linear thermal expansion: PET-OMAD, quasi-harmonic to first order, on a structure that the potential relaxed and DFT didn't"], "in_general": "The potential, not DFT, relaxes the crystal, whose phonons are calculated with it pulled and pushed. Grüneisen's relation gives the expansion, at the volume of 0 K. A potential's phonons can change erratically with strain. Which axis expands most is often wrong. The potential gives the forces and stresses. Our own scripts relax the crystal and take its compliance and force constants by finite differences, phonopy interpolates those, and the scripts sum over the modes.", "caveats": ["This first-order formula was chosen here over the full quasi-harmonic one because it matched measured expansions better, and this crystal may have been among those compared."]}, "values": {"mean_linear_thermal_expansion_at_300_K_by_a_learned_potential_in_10⁻⁶/K": 8.4, "mean_linear_thermal_expansion_from_300_to_1000_K_by_a_learned_potential_in_10⁻⁶/K": 9.7, "mean_Grüneisen_parameter_at_300_K_by_a_learned_potential": 1.49, "thermal_pressure_coefficient_at_300_K_by_a_learned_potential_in_MPa/K": 4.01, "Reuss_bulk_modulus_at_300_K_by_a_learned_potential_in_GPa": "157.1 (and 164.6 at 0 K without vibrations)", "heat_capacity_at_constant_pressure_at_300_K_by_a_learned_potential_in_J/(K·mol_of_atoms)": 20.7, "thermal_expansion_along_a_at_300_K_by_a_learned_potential_in_10⁻⁶/K": 8.4, "thermal_expansion_along_b_at_300_K_by_a_learned_potential_in_10⁻⁶/K": 8.4, "thermal_expansion_along_c_at_300_K_by_a_learned_potential_in_10⁻⁶/K": 8.4}, "structure": {"cell": {"a": 5.403}, "sites": [["Fe", "4a", 0, 0, 0], ["S", "8c", 0.385, 0.385, 0.385]], "relaxed_in": "r²SCAN", "starting_structure": "a measured one from the Crystallography Open Database"}, "notes_on_the_results": {"notes": ["Thermal expansion, quasi-harmonic to first order, in the learned potential PET-OMAD, which learned PBEsol. The potential itself relaxed the crystal, to 12.59 Å³ per atom, and every value here is for that structure, which DFT didn't relax. The phonons are on a dense mesh, with the crystal pulled and pushed a little. It leaves out electrons, spins, defects, melting and other changes of phase, and any anharmonicity beyond the modes' shift with strain.", "At 300 K the mean linear coefficient is 8.4 × 10⁻⁶/K. The mean coefficient is 2.5 at 100 K, 6.6 at 200 K, 9.1 at 400 K, 9.5 at 500 K, 9.9 at 700 K, 10.1 at 1000 K and 10.2 at 1300 K, and averages 9.7 from 300 to 1000 K. The modes and the stiffness are kept as at 0 K, so a real crystal's coefficient usually rises further when hot.", "At 300 K the coefficient is the mean Grüneisen parameter, 1.49, times the heat capacity, 2.68 J/(K cm³), over three times the bulk modulus, 159.7 GPa by Reuss's bound, all at the volume that zero-point motion gives at 0 K. The first two multiply to the thermal pressure coefficient, by which the pressure rises at fixed volume: 4.01 MPa/K.", "The lowest third of the modes, at 218 cm⁻¹ on average and with 59% of their kinetic energy on Fe, have a Grüneisen parameter of 1.29, and add 2.7 × 10⁻⁶/K to the mean coefficient. For the middle third (331 cm⁻¹, 78% on S) those are 1.63 and 3.0, and for the highest (401 cm⁻¹, 82% on S) 1.59 and 2.7.", "Zero-point motion changes the static crystal's volume by +0.71%, and warming to 300 K by a further +0.39%. That takes the bulk modulus from the static crystal's 164.6 GPa to 157.1. The heat capacity at 300 K is 20.5 J/(K·mol of atoms) at constant volume, and 20.7 at constant pressure."]}, "run_times": {"this_calculation": ["The learned potential PET-OMAD, relaxation (12 atoms): 6 s on 4 vCPUs (AMD EPYC).", "The learned potential PET-OMAD, relaxation, and quasi-harmonic phonons in supercells (12-atom unit cell): 1.8 min on 4 vCPUs (AMD EPYC).", "Together these used 7.5 vCPU-minutes."]}}